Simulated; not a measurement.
{"formula": "Mg2Pd2Zn3", "space_group": "C2/m", "property": "electric field gradients and quadrupole couplings", "method": {"name": "r²SCAN", "program": "our DFT code", "known_error": "In our tests on 74 crystals, 83 quadrupole couplings of various elements lay typically 10% from the measured ones, and within 25% four times in five, though small ones can be far off."}, "notes": ["The gradients are for atoms at rest. Vzz is the tensor's principal value of largest size. A coupling is the size of eQVzz/h, for the isotope's tabulated quadrupole moment Q (Stone, IAEA, INDC(NDS)-0833, 2021). A site's number counts its element's sites in the structure's order.", "The gradient at Pd is what is left of large parts that cancel. In our repeats of gradients over 0.3 × 10²¹ V/m² that passed our other checks, our DFT code's and VASP's sizes differed by over a quarter at 3 of 36 sites of Pd and 12 of 55 of Pt."], "caution": "Some of these results are doubtful; see the notes after them.", "structure": {"cell": {"a": 9.016, "b": 4.156, "c": 6.457, "beta": 110.26}, "sites": [["Mg", "4i", 0.359, 0, 0.2308], ["Pd", "4i", 0.3516, 0, 0.8001], ["Zn", "2a", 0, 0, 0], ["Zn", "4i", 0.1207, 0, 0.4349]], "relaxed_in": "r²SCAN", "starting_structure": "a calculated one from the Alexandria database"}, "values": {"sites": {"Mg": {"Vzz_1e21_V_per_m2": -1.19, "asymmetry": 0.53, "isotope": "25Mg", "quadrupole_coupling_size_MHz": 5.74, "highest_NQR_line_MHz": 1.64}, "Pd": {"Vzz_1e21_V_per_m2": 6.27, "asymmetry": 0.43, "isotope": "105Pd", "quadrupole_coupling_size_MHz": 100, "highest_NQR_line_MHz": 29.0}, "Zn1": {"Vzz_1e21_V_per_m2": 8.74, "asymmetry": 0.28, "Vzz_axis": "at 86° to its shortest bond (to Pd)", "isotope": "67Zn", "quadrupole_coupling_size_MHz": 25.8, "highest_NQR_line_MHz": 7.62}, "Zn2": {"Vzz_1e21_V_per_m2": -3.32, "asymmetry": 0.46, "Vzz_axis": "towards a neighbouring Zn", "isotope": "67Zn", "quadrupole_coupling_size_MHz": 9.78, "highest_NQR_line_MHz": 2.83}}}, "ground_state": {"method": "r²SCAN", "program": "our DFT code", "energy_above_hull_meV_per_atom": 60, "magnetic_order": "none"}, "notes_on_the_results": {"notes": ["At Mg and Pd, a coarser mesh of k-points may change the gradient by up to a quarter, or by 0.04 × 10²¹ V/m² where it is small."]}, "run_times": {"this_property": ["Our DFT code, r²SCAN single point with electric field gradients, 2 runs (7 atoms): 17 s (1,920 k-points) and 30 s (3,520 k-points) on 16 vCPUs (AMD EPYC)."]}}